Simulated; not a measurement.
{"formula": "K4Sc3GaO8", "space_group": "R-3m", "property": "effective masses", "method": {"name": "r²SCAN without spin–orbit coupling or phonons, as the bare bands' conductivity masses, averaged over each edge's carriers at 300 K", "program": "The DFT code and BoltzTraP2 26.3.1", "known_error": "In our tests against HSE06 with spin–orbit coupling, r²SCAN's mean masses were 8% off for the electrons of 12 semiconductors and 13% off for the holes of nine, which were mostly too light."}, "notes": ["A carrier's mass is the harmonic mean over directions.", "The distance to the next band is the least at one k-point, among the states within 0.1 eV of the edge.", "The calculated cell is nearly 4 copies of a smaller one. That folds the bands, so the next band can be the same one, brought from another wavevector.", "The remaining notes are on the crystal's structure and ground state.", "The gap in r²SCAN is typically 20 to 30% too narrow, by our tests."], "values": {"electron_mass_mₑ": 0.52, "electron_masses_by_direction_mₑ": {"in the ab plane": 0.42, "along c": 0.95}, "electron_density_of_states_mass_mₑ": 0.54, "effective_density_of_conduction_states_at_300_K_per_cm3": 9.9e+18, "distance_to_the_next_conduction_band_eV": 0.43, "hole_mass_mₑ": 2.0, "hole_masses_by_direction_mₑ": {"in the ab plane": 1.5, "along c": 7.3}, "hole_density_of_states_mass_mₑ": 4.2, "effective_density_of_valence_states_at_300_K_per_cm3": 2.1e+20, "distance_to_the_next_valence_band_eV": 0.0}, "structure": {"cell": {"a": 6.346, "c": 18.273}, "sites": [["K", "3a", 0, 0, 0], ["K", "9e", 0.5, 0, 0], ["Sc", "9d", 0.5, 0, 0.5], ["Ga", "3b", 0, 0, 0.5], ["O", "6c", 0, 0, 0.2258], ["O", "18h", 0.1623, 0.8377, 0.5589]], "relaxed_in": "r²SCAN", "starting_structure": "a calculated one from the Alexandria database"}, "ground_state": {"method": "r²SCAN", "program": "dft", "energy_above_hull_meV_per_atom": 65, "magnetic_order": "none"}, "notes_on_the_results": {"notes": ["Two bands meet at the valence top, to within 5 meV."]}, "run_times": {"this_property": ["r²SCAN single point with band energies (16 atoms, 4×4×4 k-mesh, bands at 40 k-points): 12 s on 4 vCPUs (Intel Xeon).", "r²SCAN single point with band energies, 4 runs (16 atoms, 4×4×4 k-mesh): from 10 s (bands at 232 k-points) to 32 s (bands at 320 k-points) on 16 vCPUs (Intel Xeon), summing to 66 s.", "BoltzTraP2, band interpolation and Boltzmann transport (16 atoms, 8 bands, 483 irreducible k-points): 6 s on 4 vCPUs (Intel Xeon).", "Together these used 19 vCPU-minutes."]}}